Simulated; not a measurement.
{"material": "amorphous Nb₂O₅", "defect": "N in place of O", "method": "These results are calculated by density functional theory, in the hybrid HSE06 unless a key names another functional. The film is modelled by 6 periodic cells, with no surface, which were chosen from 8 for a low energy and a wide gap. First the learned potential PET-MAD-S 1.6 quenched them from the melt at about 60 K/ps, with springs to keep hot anions from pairing. r²SCAN then aged each by keeping whichever of over 100 local disturbances lowered it, and r²SCAN+rVV10 relaxed it to zero stress. Plain r²SCAN then relaxed its atoms once more. Each site is a random O atom of a cell. The film only relaxes about the defect, and isn't melted or annealed with it, so an impurity that was there during growth may be bonded otherwise. Our plane-wave PAW DFT code relaxed each charge at fixed volume and spin, first in r²SCAN (500 eV) from distorted starts and from the neighbouring charges' structures, and then in HSE06 (450 eV) from the best of those, at Γ. Spin–orbit coupling and zero-point motion are left out. Charged cells have Kumagai and Oba's correction, and vertical levels that of Gake et al., both in our own code, with the film's dielectric constants from perturbation theory in r²SCAN, at Γ in one to three of its cells.", "known_error": "In our tests, mostly on vacancies, H and main-group guests in oxides and nitrides, a site's thermodynamic level in HSE06 moved by 0.05 eV in VASP at the same structures (root mean square), by 0.2 in a cell four times as large, and by 0.2 with 60% more starts, which moved a mean of six sites by 0.1. Most hardly moved, and a few by 1 eV or more. Those starts moved HSE06's vertical levels by 0.4 eV, and formation energies in both HSE06 and r²SCAN by 0.2, apart from two sites in Si₃N₄. Where we compared them, HSE06's gaps of such cells lay from about 1.5 eV under measured ones (SiO₂ and AlN) to about 1 over (Nb₂O₅), so whether a level near an edge is in a real film's gap isn't settled.", "check_against_measurements": "In HSE06, eleven vertical levels in amorphous oxides were 0.9 eV from measured absorption, photoemission and detrapping energies (root mean square), which misses our bar of 0.6, though an absorption also has the attraction that these leave out. The error in a change was 1.2 eV, against 2.1 for predicting none. HSE06's thermodynamic levels in two silicate glasses failed against redox potentials in melts: under 80% of pairs were in order, and changes were worse than predicting none. A melt compensates each charge and these cells don't, and the errors follow the defect's charge, by about 1 eV for each unit.", "warnings": ["Some of these results are doubtful; see the notes after them."], "definitions": "A level is the Fermi level at which two relaxed charges are equal in energy, whatever barrier lies between them. A vertical level keeps the atoms of its first charge, and has no attraction between electron and hole. Each method's edges are its own highest filled and lowest empty levels of the same cell with nothing added. They can be tail states, and they and the film's own traps can lie on the miscoordinated atoms that a fast quench leaves. U is the level at which a charge gains an electron less that at which it loses one. It is given only at sites where every carrier is on or beside the defect, so its mean needn't be the difference of the mean levels. A carrier counts as spread if under about half of it lies in a sphere of 15 atoms' volume. So small a cell can't hold a shallow, hydrogen-like state. A state with no unpaired electron is spin-restricted. Each method has its own state of each charge, which is the lowest that it found, except that one with a spread carrier has to be 0.7 eV lower to count, and one with a carrier trapped elsewhere 0.5 eV. Charges that weren't tried can be lower, as the film itself can trap further carriers. A bond is any contact within 0.45 Å of the covalent radii's sum that no third atom bridges at over 80°. Formation energies have the Fermi level at the method's own valence edge, and exchange atoms with N₂ molecules and O₂ molecules. They leave out what the glass itself gained, where undoing the defect shows a gain. An atom's spin or share is that in its Voronoi cell.", "charges_tried": ["+1", "0", "−1"], "site": "3 of 6", "place_angstrom": [9.52, 9.92, 5.86], "bonds_of_the_O_that_was_there_in_r2scan": "Nb at 1.83, Nb at 2.01 Å", "the_host_cells_atoms_by_number_of_bonds_in_r2scan": {"Nb": {"5": 15, "6": 15}, "O": {"1": 1, "2": 58, "3": 16}}, "structure_before_relaxing_made_from_the_r2scan_host": {"lattice_angstrom": [[11.75, 0.633, -0.668], [0.645, 11.845, -0.125], [-0.666, -0.126, 11.288]], "positions_angstrom": {"Nb1": [1.03, 0.92, 2.02], "Nb2": [6.25, 6.37, 5.54], "Nb3": [9.47, 6.59, 7.51], "Nb4": [0.09, 5.66, 10.86], "Nb5": [8.67, 11.7, 2.58], "Nb6": [3.38, 1.25, 7.48], "Nb7": [7.67, 9.99, 5.07], "Nb8": [6.0, 10.78, 8.37], "Nb9": [1.45, 8.86, 9.73], "Nb10": [4.15, 7.57, 7.63], "Nb11": [0.58, 3.43, 3.97], "Nb12": [4.41, 10.89, 3.3], "Nb13": [10.33, 3.9, 0.17], "Nb14": [7.87, 1.0, 9.8], "Nb15": [3.02, 8.23, 1.45], "Nb16": [5.35, 5.57, 0.38], "Nb17": [8.55, 8.78, 1.17], "Nb18": [7.04, 7.08, 9.2], "Nb19": [11.42, 10.81, 0.43], "Nb20": [7.35, 1.25, 6.17], "Nb21": [3.65, 2.7, 1.83], "Nb22": [4.13, 3.24, 5.2], "Nb23": [2.99, 4.23, 8.83], "Nb24": [11.64, 7.61, 2.38], "Nb25": [9.48, 4.25, 5.51], "Nb26": [8.15, 5.89, 2.36], "Nb27": [5.71, 0.15, 0.56], "Nb28": [2.42, 10.56, 6.39], "Nb29": [11.21, 9.23, 5.81], "Nb30": [0.96, 0.78, 9.57], "O31": [3.59, 1.39, 5.61], "O32": [8.13, 5.75, 6.13], "O33": [9.82, 11.8, 10.52], "O34": [11.18, 2.21, 0.68], "O35": [1.4, 8.02, 2.43], "O36": [2.39, 2.18, 9.06], "O37": [2.99, 0.69, 2.69], "O38": [10.12, 4.75, 7.2], "O39": [0.55, 10.19, 6.32], "O40": [8.37, 9.8, 3.23], "O41": [4.38, 6.92, 1.26], "O42": [5.96, 10.76, 4.26], "O43": [0.61, 1.54, 3.81], "O44": [8.98, 5.08, 0.81], "O45": [5.41, 10.92, 1.61], "O46": [3.13, 9.54, 0.25], "O47": [1.53, 0.48, 7.44], "O48": [7.92, 1.45, 7.94], "O49": [4.5, 1.59, 0.55], "O50": [10.93, 4.51, 10.37], "O51": [11.27, 4.06, 4.86], "O52": [7.1, 8.36, 5.47], "O53": [7.16, 11.25, 6.5], "O54": [5.01, 0.95, 8.31], "O55": [6.58, 4.9, 1.52], "O56": [6.75, 6.25, 3.79], "O57": [10.7, 7.01, 9.0], "O58": [3.63, 3.28, 7.21], "O59": [3.09, 8.11, 9.21], "O60": [2.89, 8.8, 6.75], "O61": [5.62, 6.55, 10.44], "O62": [-0.64, 1.27, 9.3], "O63": [8.01, 10.63, 0.9], "O64": [1.81, 2.95, 2.11], "O65": [8.24, 7.96, 7.9], "O66": [11.47, 8.71, 4.04], "O67": [10.56, 7.38, 6.26], "O68": [1.22, 10.91, 1.94], "O69": [9.6, 7.29, 2.31], "O70": [5.97, 2.27, 5.8], "O71": [6.38, 1.14, 10.79], "O72": [8.73, 2.6, 5.62], "O73": [1.8, 1.0, 0.18], "O74": [5.57, 8.88, 8.31], "O75": [5.22, 10.97, 10.11], "O76": [4.25, 11.04, 7.22], "O77": [11.06, 4.28, 2.01], "O78": [1.36, 7.1, 11.11], "O79": [8.55, 2.7, 10.36], "O80": [10.53, 9.32, 1.21], "O81": [6.77, 1.03, 2.1], "O82": [4.68, 2.9, 3.36], "O83": [1.67, 10.66, 9.24], "O84": [4.66, 7.4, 5.75], "O85": [0.39, 8.4, 8.26], "O86": [2.94, 10.87, 4.67], "O87": [5.23, 4.76, 5.5], "O88": [3.89, 9.15, 2.89], "O89": [11.77, 6.78, 0.6], "O90": [7.25, 7.58, 1.66], "O91": [7.82, 8.21, 10.68], "O92": [10.33, 11.96, 1.94], "O93": [0.59, 5.56, 3.88], "O94": [3.26, 5.87, 7.88], "O95": [4.34, 4.32, 10.01], "O96": [5.9, 6.48, 7.7], "O97": [8.22, 5.74, 9.12], "O98": [8.58, 12.06, 4.48], "O99": [3.9, 4.32, 1.0], "O100": [2.45, 3.8, 4.68], "O101": [8.96, 4.92, 3.73], "O102": [1.45, 4.71, 9.76], "O103": [7.69, 11.03, 9.02], "O104": [-0.15, 9.23, 11.01], "N105": [9.52, 9.92, 5.86]}}, "gap_in_hse06_ev": 4.45, "gap_in_r2scan_ev": 3.34, "levels": [{"charges": "+1/0", "above_valence_edge_in_hse06_ev": 2.53, "below_conduction_edge_in_hse06_ev": 1.91, "above_valence_edge_in_r2scan_ev": 1.63}, {"charges": "0/−1", "above_valence_edge_in_hse06_ev": 1.58, "below_conduction_edge_in_hse06_ev": 2.86, "above_valence_edge_in_r2scan_ev": 0.88}, {"charges": "+1/−1", "above_valence_edge_in_hse06_ev": 2.06, "below_conduction_edge_in_hse06_ev": 2.39, "above_valence_edge_in_r2scan_ev": 1.25}], "vertical_levels": [{"from_charge": "0", "to_charge": "+1", "above_valence_edge_in_hse06_ev": 0.32, "below_conduction_edge_in_hse06_ev": 4.12}, {"from_charge": "0", "to_charge": "−1", "above_valence_edge_in_hse06_ev": 2.88, "below_conduction_edge_in_hse06_ev": 1.57}, {"from_charge": "−1", "to_charge": "0", "above_valence_edge_in_hse06_ev": 0.42, "below_conduction_edge_in_hse06_ev": 4.02}], "u_by_charge_in_hse06_ev": {"0": -0.95}, "states_in_hse06": [{"charge": "+1", "unpaired_electrons": 0, "carriers": "on or beside the defect", "lowest_of_the_charges_tried_at_fermi_levels": "below 2.06 eV", "formation_energy_in_hse06_ev": 2.66, "formation_energy_in_r2scan_ev": 3.44, "correction_included_in_hse06_ev": 0.03, "bonds_of_the_added_N": "O at 1.43, Nb at 1.97, Nb at 2.06 Å", "new_bonds_between_anions": ["O67–N105 at 1.43 Å"], "other_minima": [{"uncorrected_energy_over_this_in_hse06_ev": 0.89, "unpaired_electrons": 2}], "unpaired_electrons_tried_in_either_method": [0, 2], "starts": {"HSE06": 2, "r²SCAN": 14}, "largest_force_ev_per_angstrom": 0.039, "relaxed_positions_of_atoms_that_moved_over_0.15_angstrom": {"Nb3": [9.13, 6.71, 7.62], "Nb18": [6.83, 7.41, 9.27], "Nb29": [11.51, 9.29, 5.78], "O32": [8.0, 5.78, 6.22], "O38": [10.3, 5.26, 6.92], "O65": [8.07, 8.22, 7.98], "O66": [11.76, 8.5, 4.14], "O67": [9.87, 8.03, 6.21], "O72": [8.72, 2.75, 5.75], "O85": [0.47, 8.24, 8.19], "O91": [7.7, 8.29, 10.77], "O93": [0.63, 5.45, 3.75], "O94": [3.11, 5.86, 7.82], "O96": [5.78, 6.56, 7.71], "O97": [8.04, 5.98, 9.02], "O98": [8.74, 11.98, 4.6], "N105": [9.55, 9.38, 5.88]}}, {"charge": "0", "unpaired_electrons": 1, "carriers": "on or beside the defect", "formation_energy_in_hse06_ev": 5.19, "formation_energy_in_r2scan_ev": 5.07, "bonds_of_the_added_N": "Nb at 1.91, Nb at 2.04 Å", "atoms_with_most_spin": [{"atom": "N105", "spin": 0.83}], "unpaired_electrons_tried_in_either_method": [1], "starts": {"HSE06": 1, "r²SCAN": 12}, "largest_force_ev_per_angstrom": 0.034}, {"charge": "−1", "unpaired_electrons": 0, "lowest_of_the_charges_tried_at_fermi_levels": "above 2.06 eV", "formation_energy_in_hse06_ev": 6.77, "formation_energy_in_r2scan_ev": 5.95, "correction_included_in_hse06_ev": 0.03, "bonds_of_the_added_N": "Nb at 1.79, Nb at 1.92 Å", "unpaired_electrons_tried_in_either_method": [0, 2], "starts": {"HSE06": 1, "r²SCAN": 8}, "largest_force_ev_per_angstrom": 0.028}], "notes_on_the_results": {"warnings": ["A later check found that this learned potential's quench tends to leave Nb₂O₅ too open. We haven't tested how that affects the defects."]}}